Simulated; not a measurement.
{"property": "migration barrier, by several methods", "host": "TiO2", "host_structure": "rutile", "defect": "interstitial Na", "charge": 1, "unpaired_electrons": 0, "definition": "The highest point of the lowest path that was found on which the guest can travel without end in at least one direction, counted from the defect's lowest form (a form is a relaxed local minimum), at a fixed charge and spin. As for diffusion in equilibrium, the path needn't pass through that form, though a guest that starts there has to get out of it first. The guest may take a host atom's site while that atom stays beside it (within 3.3 Å for the lowest form, unless the path has a lower one, and about 4.5 Å on the way, or 0.3 Å more in the larger cell). It leaves out the energy to form the defect, and any trapping at others. That path is r²SCAN's, for travel along [0 0 1]. Only this charge was tried. It needn't be the stable one at a given Fermi level.", "in_every_method": "The structures are r²SCAN's, in fixed supercells on the host's r²SCAN lattice, and the other methods' values are at those. A method shares the doubts of those that it builds on. There is no zero-point, thermal or spin–orbit term, and the two functionals have no added dispersion term. The values are for supercells with no spin polarisation, and a state with opposite moments on two parts of the defect can be lower. A charged cell has a uniform background, and no correction, which would nearly cancel in a barrier.", "check_against_measurements": "The only measured barriers of interstitials in oxides were of H, Li and He in TiO₂, SnO₂ and In₂O₃. The methods agreed far better with each other than with those. The search can miss a lower form or path, which no later method would mend, and a measured barrier can include trapping or be along a harder direction.", "methods": [{"method": "r²SCAN", "program": "dft", "how": "Plane-wave PAW DFT, on the host's r²SCAN lattice, with the supercell fixed and all atoms free. Forms were relaxed from many starts and joined by climbing-image elastic bands, in r²SCAN at 420 eV, in 72 sites with one mean-value k-point. The search then went on from its low forms and hops in 270 sites with one mean-value k-point. In all it took 54 relaxations and 30 bands in r²SCAN. r²SCAN's barrier is from single points on the deciding structures, at 520 eV with 2×2×2 k-points. Those runs were made earlier, and aren't among the times below.", "known_error": "It missed 5 measured barriers in oxides by 0.42 eV on average (at worst 1.16 too low).", "barrier_eV": 0.16}, {"method": "HSE06", "program": "dft", "how": "r²SCAN's value, plus the change from r²SCAN to HSE06 in self-consistent single points, in 72 sites at 520 eV with one mean-value k-point.", "known_error": "It missed 5 measured barriers in oxides by 0.44 eV on average (at worst 1.17 too low).", "barrier_eV": 0.28}, {"method": "RPA+ on r²SCAN's orbitals", "program": "dft", "how": "r²SCAN's value, plus the change from r²SCAN to exact exchange with random-phase correlation and a local short-range correction, evaluated once on r²SCAN's orbitals. That is for the whole cell of 72 sites at 500 eV, without the cores' correlation, at the one k-point (½, ½, 0).", "known_error": "It missed 5 measured barriers in oxides by 0.47 eV on average (at worst 1.16 too low). Another k-point moved its change by up to 0.24 eV in a test with a small gap, and by 0.03 or less in four others.", "barrier_eV": 0.11, "each_run_with_its_scf": ["11.0 minutes on 32 vCPUs, with 17 GiB", "11.5 minutes on 32 vCPUs, with 17 GiB"]}, {"method": "RPA+ on HSE06's orbitals", "program": "dft", "how": "HSE06's value, plus the change from HSE06 to exact exchange with random-phase correlation and a local short-range correction, evaluated once on HSE06's orbitals. That is for the whole cell of 72 sites at 500 eV, without the cores' correlation, at the one k-point (½, ½, 0).", "known_error": "It missed 5 measured barriers in oxides by 0.47 eV on average (at worst 1.16 too low). Other k-points moved its change by up to 0.05 eV in five hops in Si and Ge.", "barrier_eV": 0.13, "each_run_with_its_scf": ["15.6 minutes on 32 vCPUs, with 22 GiB", "13.4 minutes on 32 vCPUs, with 22 GiB"]}, {"method": "CCSD(T) embedded in RPA+", "program": "dft", "how": "The value in RPA+ on HSE06's orbitals, plus the change when coupled cluster with singles, doubles and perturbative triples replaces it for 88 electrons on and around 1 Na, 1 Ti and 9 O, in the same cell and at the same k-point. It keeps about 8 to 11 virtual natural orbitals for each occupied one, with an MP2 correction for more. The rest of the crystal stays in RPA+.", "known_error": "It missed 5 measured barriers in oxides by 0.46 eV on average (at worst 1.13 too low). A larger region or more virtual orbitals moved it by up to 0.03 eV in five simple closed-shell hops.", "barrier_eV": 0.05, "each_run_with_its_scf_and_rpa": ["109.8 minutes on 60 vCPUs, with 63 GiB", "52.2 minutes on 60 vCPUs, with 63 GiB"]}], "warnings_in_those_runs": {"correlation_precision": "With these settings, the correlated method runs partly below double precision."}, "structures": {"about": "r²SCAN's places in the smaller cell, in Å, of the atoms near the change, at the minimum and then at the saddle, where like atoms are paired by nearness. The saddle needn't lie beside the minimum, so the arrows needn't show a single hop, and an atom's periodic image may be nearer to the guest than the place that is shown. A star marks CCSD(T)'s region.", "unit_cell_ang": [[4.597, 0.0, 0.0], [0.0, 4.597, 0.0], [0.0, 0.0, 2.953]], "supercell_ang": [[9.194, 0.0, 0.0], [0.0, 9.194, 0.0], [4.597, 4.597, 8.86]], "atoms": ["Na* 0.00 0.00 0.00 → 1.73 0.31 -0.72", "Ti* -2.59 0.41 0.00 → -0.86 0.32 0.00", "O* -1.91 -1.28 0.00 → -2.06 -1.06 0.02", "O* -1.65 1.12 -1.42 → -1.49 1.22 -1.51", "O* -1.65 1.12 1.42 → -1.49 1.21 1.53", "O* -3.85 1.82 0.00 → -3.67 1.69 0.02", "O* 2.56 -1.06 0.00 → 2.75 -1.28 -0.01", "O* 0.90 1.85 0.00 → 0.71 1.90 -0.01", "O* 3.10 1.19 -1.52 → 3.31 1.33 -1.47", "O* 0.46 -0.71 -1.85 → 0.15 -0.70 -1.46", "O* 0.45 -0.71 1.85 → 0.37 -0.53 1.39", "O -4.11 -0.46 -1.34 → -4.24 -0.59 -1.51", "O -4.11 -0.46 1.34 → -4.23 -0.58 1.53", "O 3.10 1.19 1.52 → 3.10 1.15 1.39", "O 2.76 -1.15 -2.96 → 2.58 -1.06 -2.86", "O 0.77 1.77 -2.93 → 0.88 1.69 -2.86", "Ti 3.75 0.36 0.00 → 4.33 0.30 0.00", "Ti 1.65 2.62 -1.47 → 1.76 2.91 -1.47", "Ti 1.72 -2.04 -1.50 → 1.71 -2.28 -1.47", "Ti -2.89 2.84 -1.54 → -2.88 2.68 -1.52", "Ti -2.89 2.84 1.55 → -2.86 2.65 1.56", "O 0.78 -2.82 0.00 → 0.83 -2.91 0.04", "Ti -0.58 0.29 -2.90 → -0.51 0.25 -2.91", "Ti -0.57 0.30 2.91 → -0.51 0.25 2.91", "Ti -2.90 -2.17 1.53 → -2.87 -2.03 1.57", "Ti -2.91 -2.18 -1.52 → -2.85 -2.05 -1.52", "Ti 1.74 -2.01 1.54 → 1.82 -1.94 1.43", "Ti 1.65 2.62 1.47 → 1.65 2.57 1.43", "Ti 4.17 0.34 -2.93 → 3.99 0.39 -2.91", "O -1.94 3.53 0.00 → -1.94 3.51 -0.01"]}, "run_times": ["r²SCAN single point, in the DFT code, 2 runs (73 atoms): 9 s each on 16 vCPUs (AMD EPYC).", "HSE06 single point, in the DFT code, 2 runs (73 atoms): 24 to 32 s each on 16 vCPUs (AMD EPYC).", "RPA+ single point on r²SCAN's orbitals, in the DFT code, 2 runs (73 atoms): 661 to 690 s each on 32 vCPUs (AMD EPYC).", "RPA+ single point on HSE06's orbitals, in the DFT code, 2 runs (73 atoms): 808 to 937 s each on 32 vCPUs (AMD EPYC).", "CCSD(T) within RPA+ single point on HSE06's orbitals, in the DFT code, 2 runs (73 atoms): 3,134 to 6,593 s each on 60 vCPUs (AMD EPYC, Intel Xeon)."]}